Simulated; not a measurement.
{"material": "amorphous SiO₂/largely crystalline HfO₂ with an oxide layer of 75% Y and 25% B", "family": "dipole layers between amorphous silica and largely crystalline hafnia", "design": {"dopant": "Y", "codopant": "B", "share": 25}, "added_cations_1e14_per_cm2": {"B": 1.81, "Y": 5.44}, "method": "Learned potentials made this structure. NEP89 quenched the two films, and PET-MAD relaxed them, and then, with every mass set to 25 u, melted the middle of the stack at 5000 K, held it at 3200 K for 4.5 ps, cooled it to 1400 K in 9 ps and then to 100 K, and relaxed it. r²SCAN at 500 eV (PAW, Γ point, dipole correction) then relaxed it for up to 12 steps, towards 0.12 eV/Å. Atoms tagged 0 stayed where the potentials put them, and those tagged 2 moved as one body. The undoped stacks' and crystalline oxides' values were calculated beforehand in the DFT code, with the same PAW files. A threshold shift is the vacuum step of a blank, which is the same stack with a layer of HfO₂, less this stack's.", "check_against_measurements": "This method missed its check: for six elements, differences between mean shifts were 0.32 V off, where 0.25 was allowed and predicting no change gives 0.44. That supports a large change's direction, and not its size. The other quantities are unchecked. No measured shift was compared for B. Measured with Y alone, in other stacks: −0.14 V for 0.1 nm of its oxide, and −0.22 V for 0.7 nm (Zheng et al., IEEE Transactions on Electron Devices, 2022).", "limits": "There is no silicon channel, gate metal or fixed charge, and the layer was put at the interface by hand. The potentials have no explicit long-range electrostatics. PET-MAD's energies favour large dipoles more than r²SCAN's do, so it probably exaggerates differences between layers. The slab's free faces can set its gap. The melt's height is fixed by an assumed volume for each oxide, which the added thickness mostly repeats.", "note": "This is one small glass. Its step scatters from glass to glass by 0.6 to 1.2 V, depending on the layer, so only the mean of many is a prediction. A state's shares are as the DFT code divides it among the atoms, and another division would give other shares.", "zero_of_the_shifts": "The blank only adds HfO₂ to HfO₂, which should shift nothing, yet its vacuum step lies 0.26 ± 0.05 V from that of the stack with no layer, for an unknown cause. So the zero of these shifts is unsure by about that much, and those from the blank were mostly more negative than the measured ones.", "threshold_shift_of_all_cells_V": {"mean": -0.289, "standard_error": 0.069, "cells": 127, "mean_from_the_stack_with_no_layer": -0.021}, "r2SCAN": {"vacuum_step_hafnia_less_silica_eV": -3.122, "slab_gap_eV": 3.156, "highest_filled_state_shares": {"O": 0.95, "Si": 0.03, "Hf": 0.01, "Y": 0.02, "B": 0.0}, "lowest_empty_state_shares": {"O": 0.4, "Si": 0.0, "Hf": 0.6, "Y": 0.0, "B": 0.0}, "threshold_shift_V": 1.5, "largest_force_left_eV_per_angstrom": 0.119, "dopants": {"B": {"effective_coordination_number": 2.97, "oxygen_bond_angstrom": 1.378, "share_of_its_oxygens_on_Si": 0.0, "share_of_its_oxygens_on_Hf": 0.33}, "Y": {"effective_coordination_number": 4.69, "oxygen_bond_angstrom": 2.231, "share_of_its_oxygens_on_Si": 0.52, "share_of_its_oxygens_on_Hf": 0.48}}, "Si_O_Si_bridges": 41, "oxygens_on_one_Si": 14, "O_O_bonds": 0}, "structure_from_the_learned_potentials": {"cell_angstrom": [10.5, 10.5, 29.0], "elements": "O Si O Si O O O Si Si Si Si O O O O O O O Si O O O O O O O O Si Si O O O Si Si Si Si O O O O O Si O Si Si O O Si O O O Si Si Si O O Si O O O O O O O O O O Si Si O O Si O O O O Hf O Hf O Hf O O O O O O O Hf O O O O Hf O Hf Hf Hf Hf Hf O O O O O O O O Hf Hf O O O O O O O O Hf Hf O O Hf O Hf O O Hf O Hf O Hf O O Hf O Hf O Hf Hf O Hf O O O Y O O Y Y O B O O O O Y B O O O Y Y O", "tags": "11100011011101111000110011011101001011001111000111100000000100000100000112211211111112122112122122112222121111211122211212222222211211212212112211111111111111111111", "positions_angstrom": [[1.14, 9.235, 12.122], [2.578, 3.086, 14.819], [8.647, 0.802, 10.059], [8.991, 2.382, 6.351], [5.299, 9.043, 7.25], [9.316, 6.219, 5.265], [10.02, 0.368, 13.864], [7.06, 3.05, 11.429], [4.609, 7.704, 7.833], [0.733, 5.532, 10.321], [0.13, 1.806, 14.196], [0.33, 4.995, 11.781], [9.418, 9.768, 7.613], [8.447, 3.874, 11.513], [7.023, 5.511, 9.729], [3.858, 8.821, 11.756], [4.35, 5.096, 9.62], [3.86, 3.095, 8.139], [1.38, 1.75, 6.71], [6.755, 5.609, 5.258], [2.433, 3.101, 16.443], [4.71, 7.814, 9.427], [10.026, 8.776, 5.264], [5.055, 3.831, 5.999], [6.752, 2.532, 9.928], [6.326, 4.766, 14.924], [8.08, 2.36, 7.705], [5.108, 8.263, 10.946], [1.074, 8.611, 10.594], [1.434, 7.019, 10.467], [10.437, 7.407, 7.463], [6.426, 9.129, 11.161], [5.292, 5.45, 5.931], [2.692, 6.386, 6.282], [2.495, 0.594, 9.362], [8.342, 5.941, 8.891], [5.418, 6.669, 11.554], [9.802, 5.607, 9.532], [0.071, 2.704, 6.624], [8.96, 0.892, 5.647], [1.831, 4.508, 9.665], [9.67, 4.159, 12.539], [10.261, 2.699, 12.907], [1.988, 6.038, 14.704], [9.948, 10.167, 6.115], [8.339, 5.241, 7.45], [8.464, 3.611, 5.432], [7.624, 1.465, 9.024], [1.38, 5.956, 16.261], [1.808, 9.612, 9.568], [9.166, 4.886, 13.877], [4.161, 2.634, 6.617], [5.199, 0.071, 7.765], [8.218, 5.172, 5.831], [0.951, 0.298, 6.112], [2.693, 2.35, 5.945], [10.4, 7.28, 5.832], [2.547, 5.174, 7.375], [3.906, 0.121, 8.744], [10.045, 8.672, 10.002], [8.208, 7.57, 8.732], [5.4, 6.366, 7.298], [3.919, 6.022, 5.248], [6.625, 0.3, 8.473], [1.715, 1.569, 8.274], [2.706, 1.247, 10.805], [4.995, 1.237, 6.639], [9.597, 8.398, 8.463], [3.162, 4.442, 8.703], [3.12, 7.67, 7.176], [1.366, 6.71, 5.431], [5.643, 5.35, 10.552], [2.93, 5.95, 19.388], [1.812, 9.657, 23.748], [1.813, 6.159, 23.752], [8.175, 5.922, 19.624], [4.174, 4.376, 19.675], [1.81, 2.656, 23.748], [0.077, 8.856, 13.875], [7.685, 8.117, 18.456], [3.815, 0.774, 19.589], [5.169, 7.693, 17.965], [7.739, 5.292, 16.822], [5.406, 6.2, 20.121], [5.075, 1.055, 18.009], [4.217, 4.409, 21.738], [2.862, 2.833, 19.344], [9.466, 4.414, 21.737], [2.962, 7.907, 23.324], [5.281, 9.64, 19.93], [10.104, 9.663, 19.964], [9.47, 7.906, 21.739], [7.013, 1.868, 12.557], [2.959, 0.907, 23.321], [6.737, 0.909, 21.935], [1.364, 6.39, 18.198], [0.376, 9.657, 22.219], [5.627, 6.158, 22.223], [3.909, 8.015, 19.582], [9.247, 7.792, 19.62], [9.463, 0.913, 21.736], [1.492, 4.409, 21.934], [9.503, 9.661, 23.687], [9.501, 2.661, 23.688], [0.806, 9.388, 15.8], [9.504, 6.158, 23.694], [2.754, 9.63, 20.004], [6.341, 0.07, 15.635], [1.092, 9.613, 17.657], [9.528, 4.399, 19.667], [6.741, 4.41, 21.932], [10.42, 7.819, 18.018], [0.198, 6.209, 20.049], [1.816, 1.727, 14.184], [4.213, 0.908, 21.738], [7.064, 6.158, 23.751], [4.254, 9.66, 23.696], [0.266, 4.395, 18.048], [6.487, 2.443, 18.345], [8.208, 0.909, 23.32], [7.619, 0.662, 18.595], [4.254, 6.156, 23.692], [8.213, 7.908, 23.322], [1.496, 7.908, 21.932], [2.959, 4.406, 23.322], [7.06, 2.66, 23.749], [6.744, 7.907, 21.934], [5.623, 2.66, 22.222], [7.062, 9.657, 23.749], [9.297, 1.042, 19.58], [2.465, 8.085, 18.015], [5.624, 9.657, 22.223], [10.446, 0.944, 17.967], [8.187, 2.977, 19.354], [0.374, 2.659, 22.219], [0.162, 2.62, 20.06], [8.211, 4.409, 23.322], [1.488, 0.908, 21.932], [1.411, 2.432, 17.966], [0.376, 6.16, 22.222], [2.435, 0.657, 17.961], [6.58, 6.295, 18.395], [4.219, 7.914, 21.741], [4.25, 2.658, 23.691], [5.375, 2.622, 20.119], [3.046, 0.119, 12.544], [6.964, 3.042, 16.409], [5.554, 4.423, 18.218], [5.947, 2.089, 14.511], [6.27, 9.663, 17.693], [10.274, 2.568, 15.592], [5.623, 9.838, 14.675], [4.863, 0.165, 13.849], [0.927, 7.012, 14.009], [1.723, 4.426, 14.329], [5.864, 4.177, 11.68], [5.469, 6.528, 13.874], [6.967, 4.411, 16.038], [4.068, 2.996, 14.306], [3.523, 6.368, 14.558], [5.715, 8.494, 14.621], [9.961, 4.674, 15.776], [8.09, 10.234, 11.849], [8.86, 8.609, 13.125]]}, "structure_after_r2SCAN": {"cell_angstrom": [10.5, 10.5, 29.0], "elements": "O Si O Si O O O Si Si Si Si O O O O O O O Si O O O O O O O O Si Si O O O Si Si Si Si O O O O O Si O Si Si O O Si O O O Si Si Si O O Si O O O O O O O O O O Si Si O O Si O O O O Hf O Hf O Hf O O O O O O O Hf O O O O Hf O Hf Hf Hf Hf Hf O O O O O O O O Hf Hf O O O O O O O O Hf Hf O O Hf O Hf O O Hf O Hf O Hf O O Hf O Hf O Hf Hf O Hf O O O Y O O Y Y O B O O O O Y B O O O Y Y O", "tags": "11100011011101111000110011011101001011001111000111100000000100000100000112211211111112122112122122112222121111211122211212222222211211212212112211111111111111111111", "positions_angstrom": [[1.139, 9.156, 12.087], [2.533, 2.668, 14.377], [8.619, 0.842, 10.042], [8.991, 2.382, 6.351], [5.299, 9.043, 7.25], [9.316, 6.219, 5.265], [9.764, 0.102, 13.685], [7.003, 2.972, 11.308], [4.609, 7.704, 7.833], [0.717, 5.471, 10.293], [-0.046, 1.505, 13.995], [0.296, 4.825, 11.709], [9.418, 9.768, 7.613], [8.431, 3.724, 11.262], [7.016, 5.523, 9.724], [3.793, 8.758, 11.658], [4.334, 5.093, 9.638], [3.86, 3.095, 8.139], [1.38, 1.75, 6.71], [6.755, 5.609, 5.258], [2.535, 2.654, 16.004], [4.732, 7.77, 9.42], [10.026, 8.776, 5.264], [5.055, 3.831, 5.999], [6.614, 2.508, 9.823], [6.029, 4.269, 14.73], [8.08, 2.36, 7.705], [5.092, 8.219, 10.933], [1.091, 8.566, 10.552], [1.398, 6.964, 10.46], [10.437, 7.407, 7.463], [6.416, 9.068, 11.169], [5.292, 5.45, 5.931], [2.692, 6.386, 6.282], [2.478, 0.561, 9.332], [8.342, 5.941, 8.891], [5.403, 6.632, 11.561], [9.792, 5.603, 9.526], [0.071, 2.704, 6.624], [8.96, 0.892, 5.647], [1.827, 4.47, 9.648], [9.586, 3.978, 12.347], [10.088, 2.502, 12.793], [1.966, 5.659, 14.396], [9.948, 10.167, 6.115], [8.339, 5.241, 7.45], [8.464, 3.611, 5.432], [7.596, 1.474, 8.992], [1.328, 5.414, 15.928], [1.799, 9.561, 9.506], [8.978, 4.671, 13.673], [4.161, 2.634, 6.617], [5.199, 0.071, 7.765], [8.218, 5.172, 5.831], [0.951, 0.298, 6.112], [2.693, 2.35, 5.945], [10.4, 7.28, 5.832], [2.547, 5.174, 7.375], [3.906, 0.121, 8.744], [10.034, 8.686, 10.013], [8.208, 7.57, 8.732], [5.4, 6.366, 7.298], [3.919, 6.022, 5.248], [6.625, 0.3, 8.473], [1.715, 1.569, 8.274], [2.654, 1.191, 10.785], [4.995, 1.237, 6.639], [9.597, 8.398, 8.463], [3.162, 4.442, 8.703], [3.12, 7.67, 7.176], [1.366, 6.71, 5.431], [5.643, 5.334, 10.531], [2.817, 5.427, 19.056], [1.636, 9.12, 23.354], [1.637, 5.622, 23.358], [8.053, 5.382, 19.248], [4.032, 3.831, 19.265], [1.634, 2.119, 23.354], [0.044, 8.548, 13.721], [7.536, 7.59, 18.114], [3.665, 0.293, 19.14], [5.024, 7.15, 17.602], [7.605, 4.903, 16.454], [5.27, 5.665, 19.754], [4.943, 0.497, 17.58], [4.041, 3.872, 21.344], [2.701, 2.359, 18.856], [9.29, 3.878, 21.343], [2.787, 7.371, 22.93], [5.1, 9.12, 19.555], [10.041, 9.124, 19.504], [9.294, 7.37, 21.345], [7.001, 1.766, 12.403], [2.783, 0.37, 22.927], [6.562, 0.373, 21.541], [1.267, 5.848, 17.858], [0.201, 9.12, 21.825], [5.452, 5.622, 21.829], [3.772, 7.502, 19.183], [9.115, 7.234, 19.219], [9.287, 0.376, 21.342], [1.316, 3.872, 21.54], [9.327, 9.124, 23.293], [9.325, 2.124, 23.294], [0.612, 9.0, 15.667], [9.329, 5.622, 23.3], [2.56, 9.153, 19.52], [6.596, -0.178, 15.379], [0.965, 9.13, 17.524], [9.41, 3.852, 19.289], [6.566, 3.873, 21.538], [10.265, 7.194, 17.625], [0.066, 5.663, 19.695], [1.607, 1.346, 13.912], [4.037, 0.371, 21.344], [6.888, 5.621, 23.357], [4.078, 9.123, 23.302], [0.172, 3.894, 17.695], [6.373, 1.864, 17.959], [8.033, 0.372, 22.926], [7.466, 0.108, 18.277], [4.078, 5.619, 23.298], [8.037, 7.371, 22.928], [1.321, 7.371, 21.538], [2.783, 3.869, 22.928], [6.885, 2.124, 23.355], [6.568, 7.37, 21.54], [5.448, 2.123, 21.828], [6.887, 9.12, 23.355], [9.166, 0.544, 19.182], [2.326, 7.536, 17.667], [5.449, 9.121, 21.829], [10.312, 0.491, 17.601], [8.056, 2.444, 18.958], [0.198, 2.122, 21.825], [-0.002, 2.113, 19.725], [8.035, 3.872, 22.928], [1.312, 0.371, 21.538], [1.284, 1.962, 17.364], [0.2, 5.623, 21.828], [2.303, 0.199, 17.515], [6.437, 5.777, 18.061], [4.043, 7.377, 21.347], [4.075, 2.121, 23.297], [5.213, 2.059, 19.713], [3.11, 0.09, 12.495], [6.96, 2.61, 16.12], [5.449, 3.89, 17.851], [5.906, 1.734, 14.24], [6.175, 9.095, 17.226], [10.29, 2.277, 15.452], [5.784, 9.52, 14.572], [4.995, -0.275, 13.712], [0.901, 6.691, 13.793], [1.841, 4.069, 13.895], [5.887, 4.16, 11.664], [5.472, 6.248, 13.809], [6.817, 3.964, 15.766], [3.901, 2.25, 13.682], [3.496, 6.078, 14.348], [5.762, 8.175, 14.861], [9.777, 4.418, 15.54], [8.223, 10.03, 11.7], [8.86, 8.251, 12.959]]}, "run_times": ["melt and quench of 2 cells with the learned potential PET-MAD, 64 runs (164 atoms): 1,966 to 5,581 s each on 4 vCPUs (AMD EPYC, Intel Xeon).", "r²SCAN relaxation, 127 runs (164 atoms): 121 to 955 s each on 16 vCPUs (AMD EPYC, Intel Xeon).", "HSE06 single point, 4 runs (164 atoms): 541 to 671 s each on 16 vCPUs (AMD EPYC)."]}